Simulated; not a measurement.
{"formula": "WMo2Te2Se4", "space_group": "P3m1", "property": "orbital make-up of the electronic states", "method": {"name": "r²SCAN+rVV10, with Löwdin's projections of the states", "program": "our DFT code", "known_error": "In our tests on 61 crystals, our DFT code and VASP agreed within 0.05 eV on a centre and 1 point on a share nine times in ten, but another choice of orbitals often changes a share by 10 to 60% of itself, and typically moves a centre by 0.1 eV, or by 0.3 for an early metal's d and 0.7 for a metal's p."}, "notes": ["Our DFT code projects the states on free atoms' orbitals, made orthogonal by Löwdin's method, and our own script averages over energy, so counts and shares are approximate.", "A shell's centre is the mean energy of the middle 80% of its filled states, over all its element's atoms, and its marks are the means around their 10% and 90% points. Its count includes its share of the bonds, so a formally empty shell has one too.", "Energies are from the valence-band top, and states are counted down to −17 eV. A shell may have gaps between its marks, so its centre is a mean and needn't be a level. Weight in a distant band can pull a mark far out, and the centre too.", "The shares of the highest filled and the lowest empty state are means over any states that are degenerate with them. Those within 0.3 eV can differ, since a flatter band nearby can outweigh that state.", "The rest of the states lies in shells that aren't named, such as most elements' outer s, or in no orbital, as between the atoms. Most metals' empty p shells aren't projected on, so their neighbours' counts and shares take in part of that weight.", "These states are calculated without spin–orbit coupling, which would split Se 4p, Te 5p and W 5d.", "The remaining notes are on the crystal's structure and ground state.", "Without spin–orbit coupling, a narrow gap in r²SCAN+rVV10 of a compound of Sb, Te, Hg or Tl can be too wide as well as too narrow."], "structure": {"cell": {"a": 3.375, "c": 20.897}, "sites": [["W", "1a", 0, 0, 0], ["Mo", "1b", "1/3", "2/3", 0.3109], ["Mo", "1b", "1/3", "2/3", 0.6703], ["Te", "1a", 0, 0, 0.5813], ["Te", "1a", 0, 0, 0.7593], ["Se", "1a", 0, 0, 0.2327], ["Se", "1a", 0, 0, 0.3891], ["Se", "1b", "1/3", "2/3", 0.0784], ["Se", "1b", "1/3", "2/3", 0.9215]], "relaxed_in": "r²SCAN+rVV10", "starting_structure": "a calculated one from the Alexandria database"}, "values": {"filled_shells": {"W 5d": {"electrons_per_atom": 5.0, "centre_eV": -3.34, "lower_mark_eV": null, "upper_mark_eV": -1.1}, "Mo 4d": {"electrons_per_atom": 5.3, "centre_eV": -2.77, "lower_mark_eV": -6.9, "upper_mark_eV": -0.7}, "Te 5s": {"electrons_per_atom": 1.8, "centre_eV": -11.32, "lower_mark_eV": -12.8, "upper_mark_eV": -6.3}, "Te 5p": {"electrons_per_atom": 4.0, "centre_eV": -3.18, "lower_mark_eV": -5.7, "upper_mark_eV": -0.7}, "Se 4p": {"electrons_per_atom": 4.2, "centre_eV": -3.85, "lower_mark_eV": -6.0, "upper_mark_eV": -1.8}}, "shares_within_0.3_eV_of_the_valence_band_top_percent": {"Mo 4d": 46, "Te 5p": 45, "W 5d": 3, "Se 4p": 1, "the rest": 4}, "shares_within_0.3_eV_of_the_conduction_band_bottom_percent": {"Mo 4d": 79, "Se 4p": 13, "W 5d": 2, "Te 5p": 1, "the rest": 6}, "shares_of_the_highest_filled_state_percent": {"Te 5p": 90, "Mo 4d": 7, "the rest": 3}, "shares_of_the_lowest_empty_state_percent": {"Mo 4d": 82, "Se 4p": 11, "the rest": 7}}, "ground_state": {"method": "r²SCAN+rVV10", "program": "our DFT code", "energy_above_hull_meV_per_atom": 39, "magnetic_order": "none"}, "notes_on_the_results": {"notes": ["Part of W 5d lies far down, among the s bands, which pull its lower mark down to −8.2 eV, so that isn't given as a value."]}, "run_times": {"this_property": ["Our DFT code, r²SCAN+rVV10 single point with density of states (9 atoms, 300 k-points, 1,083-point k-mesh for the density of states): 19 s on 16 vCPUs (AMD EPYC)."]}}